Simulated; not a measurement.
{"formula": "CuAs2O4", "space_group": "P4_2/mbc", "property": "magnetic ground state among collinear orders", "method": {"name": "r²SCAN", "program": "dft", "known_error": "On insulators without a U in our tests, it told rightly whether a magnet has a net moment or is an antiferromagnet in 124 of 135, missed measured ordered moments by 0.4 μB on average, and gave an order to 9 of 22 that really have none. Its competing phases and elements may have used one too. Put on one zero, their energies agreed within 0.13 meV per atom in nine of ten, but about one magnetic run in fifty ended in another state."}, "notes": ["The moments are spins alone, and a site's is that within a sphere whose radius is about 0.4 of its atom's shortest bond.", "A label such as O2 counts that element's sites, in the structure's order."], "caution": "Some of these results are doubtful; see the notes after them.", "structure": {"cell": {"a": 8.683, "c": 5.543}, "sites": [["Cu", "4d", 0, 0.5, 0.25], ["As", "8h", 0.1587, 0.2035, 0], ["O", "8g", 0.2047, 0.7047, 0.25], ["O", "8h", 0.1222, 0.4039, 0]], "relaxed_in": "r²SCAN", "starting_structure": "a measured one from the Crystallography Open Database"}, "values": {"magnetic_order": "ferromagnetic", "kind_of_order_is_decided_in_this_method": true, "net_moment_μB_per_formula_unit": 1.0, "magnetisation_T": 0.11, "site_moments_μB": {"Cu": 0.69, "O2": 0.13}, "list_of_orders": [{"order": "parallel spins", "energy_meV_per_magnetic_atom": 0}, {"order": "spins opposed in none of the Cu–Cu pairs at 2.77 Å and half at 6.14 Å", "energy_meV_per_magnetic_atom": 1.0}, {"order": "spins opposed in none of the Cu–Cu pairs at 2.77 Å and all at 6.14 Å", "energy_meV_per_magnetic_atom": 2.0}, {"order": "spins opposed in half of the Cu–Cu pairs at 2.77 Å and half at 6.14 Å", "energy_meV_per_magnetic_atom": 3.4}, {"order": "spins opposed in all of the Cu–Cu pairs at 2.77 Å and all at 6.14 Å", "energy_meV_per_magnetic_atom": 10.4}]}, "measured": ["The measured magnetic order is ferromagnetic, at 1.85 K, by magnetometry and heat capacity, on randomly oriented crystals (Caslin et al., arXiv:1401.3400, 2014).", "The measured net moment is 1.05 μB per formula unit, at 1.85 K, by SQUID magnetometry, on randomly oriented crystals (Caslin et al., arXiv:1401.3400, 2014).", "A real order can be non-collinear, or repeat over a longer distance than any of the few arrangements that are calculated.", "A measured moment includes the orbital part, which a calculation without spin–orbit coupling leaves out.", "Measured: net moment 0.15 μB/atom (at 1.85 K, by SQUID magnetometry, on randomly oriented crystals).", "Measured: saturation moment per atom 0.15 μB (tetragonal trippkeite (schafarzikite type), 1.85 K, SQUID magnetization)."], "ground_state": {"method": "r²SCAN", "program": "dft", "energy_above_hull_meV_per_atom": 0}, "notes_on_the_results": {"notes": ["By their coarse meshes of k-points, the list's energies can be several meV off.", "This is the lowest state found from 11 collinear starts. The list's distances and energies, per Cu, are from rougher runs with fewer k-points, on the structure relaxed from parallel spins. With the full k-points, and relaxed only where that promised a gain, the best other state lies 1.0 meV per Cu higher. The list leaves out further states, from +3.4 up.", "Without a U, the gap in r²SCAN of a compound with moments on an open d shell can be several times too narrow."]}}